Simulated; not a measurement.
{"film": "IrAl", "face": "IrAl(110)", "precursor": "Ir(EtCp)(cod)", "co_reactants": ["AlH(CH3)2"], "abbreviations": {"EtCpH": "1-ethylcyclopentadiene, C7H10", "EtCp": "ethylcyclopentadienyl, C7H9", "cod": "1,5-cyclooctadiene, C8H12"}, "about": "A calculated cycle of thermal atomic layer deposition (ALD), in growth on one face of the film itself, so it says nothing of nucleation on another material. Its values are calculated, and use a measurement only where they say so. The precursor and the process may never have been tried, and volatility wasn't calculated. * marks an adsorbed species, (g) a gas and (s) a solid. Formulas show which atoms are joined, and no multiple bonds.", "caveat": "In rev-vdW-DF2's tests of this slab with Cl, CO and an adatom, a finer k-mesh than the energies' moved an energy of adsorption by up to 0.04 eV (2.2%), a wider cell (where the site was the same) by 0.02 eV (1.0%), and more held layers by 0.08 eV (4.1%), where the percentages are of those energies' mean size.", "series": ["Thermal ALD on IrAl(110) with AlH(CH3)2, in which the metal's precursor changes", "Thermal ALD on IrAl(110) from Ir(EtCp)(cod), in which the co-reactant changes", "Thermal ALD from Ir(EtCp)(cod) and AlH(CH3)2, in which the film or its face changes"], "conditions": "Ir(EtCp)(cod) at 10 Pa for 2 s, then AlH(CH3)2 at 100 Pa for 10 s, each followed by 5 s in vacuum. Single AlH(CH3)2 units are in equilibrium with larger molecules, which are taken to land as such units with no barrier.", "method": {"slab": "The slab was cut from the crystal at rev-vdW-DF2's lattice (a = 3.006 Å), and is 6.5 Å thick, with its lowest 50% of atoms held and Al and Ir outermost. In rev-vdW-DF2 it had the lowest surface energy, by only 1 to 3%, of 8 endings of 5 low-index faces that aren't polar, each in its smallest cell, at chemical potentials midway between those of the film's equilibria with its two neighbouring solids.", "dft": "Plane-wave PAW DFT in our DFT code. Each adsorbed fragment and each step was calculated alone on a slab about 11 to 14 Å wide. Learned potentials proposed poses and paths, and rev-vdW-DF2 gave the structures and the adsorbates' harmonic vibrations. r²SCAN+rVV10, optB88-vdW and RPBE are single points on those. optB88-vdW is close kin to rev-vdW-DF2, so their agreement shows little. RPBE has no dispersion, and can leave a molecule unbound on those structures, which acts as a false barrier to its landing, so its kinetics means little for bulky precursors.", "network": "The steps were listed by rule: the loss of each ligand, the scissions of small fragments, chosen transfers of H and of ligands, and the ways to volatile products. A step outside that list may be faster. A metal complex or silane that any of our cycles doses is taken only in the pose in which it lands, even where a step makes it on the face. Some have a form that is lower by 0.2 to about 2 eV, so such a step can be far too slow. A larger ligand breaks down only by the one or two routes that a rough search with the learned potential PET-MAD found easiest, and takes H in one order. That choice matters: for one Ru precursor, adding other cycles' carbon fragments cut the growth 7 to 600 times, and the precursor's own deposition thousands of times. The co-reactant by itself runs on all this cycle's steps, which depend on the precursor's ligands, so its own deposit, and whether growth counts as self-limited, can differ greatly between cycles on one face.", "rates": "Harmonic transition-state theory, on the adsorbates' own modes less a saddle's lowest, with those under 50 cm⁻¹ raised to that, and ideal gases with their full entropy. There's no tunnelling, and equivalent paths count once. Diffusion and a molecule's landing in its adsorbed state are assumed to have no barrier. An atom joins or leaves a solid, with no barrier, as a bare adatom. On a flat face a lone one usually lies well above the solid, so the last ligand may leave more easily at a real step or island. A metal atom can also do so with one of the face's O, as at a kink, and in a further run with one halogen. Either can give etching, which may or may not be real. Where DFT's layers of a compound film's own elements, or of Al or Zn, gather into islands, atoms also pass straight between those and the solids, which can speed etching as well as growth, though a step's values are a lone adatom's. Other atoms first have to leave theirs.", "simulation": "Our own mean-field rate equations, with 15 sites a nm² and nothing fitted to measurements, ran from the clean face for up to 100 cycles. Residues can go on building up for thousands, so even a growth that isn't marked as still changing may later fall, or stop. By-products never return, one with a metal, Si or B but no C or H leaves no faster than its vapour pressure in that functional allows (where it isn't also a reactant, and the calculated solids and 100 Pa of O2 can make it up; RPBE's is often many powers of ten above the others', and can give false etching), and the face keeps its structure. In a cycle, residues stay on top and block the face, and a solid that their chemical potentials favour is only noted. The precursor was also run by itself, on the steps that all its cycles on this face share, and once more with its metal's carbides, nitrides, oxides and phosphides free to grow and one atomic layer of the film within reach. Any carbon of its own can also become graphite, with no barrier, in a third such run, and in no other. In those three its own O, and its N except on a nitride, are crowded as its other fragments are. No other solid has a surface of its own, so the model can miss the growth of an oxide that ends a real window. The cycles ended sooner only where they repeated exactly, or were very slow to integrate. Any others are marked as still changing if their deposit varied by over 5% plus 0.005 atoms a nm² in the last 30, unless they swing. A swing's mean can depend on the time steps. The metal and each calculated compound of the film's two elements can grow, with no barrier to nucleation or to mixing, though a bare metal atom reaches a compound only through its pure solid, and one atomic layer of the earlier film can react in each cycle, or in the whole of a reactant's run by itself. Many windows rest on that depth. Bare foreign adatoms that are under 1e-20 a site name no solid, unless the face also holds islands of them, or bare carbon chains.", "crowding": "A fragment's binding weakens as in DFT's layers of it, or of one with the same two or more atoms other than H, and steeply beyond the densest, which a small cell can make too sharp for a large ligand. Any other, and NH3, is raised by the layer's spreading pressure times its van der Waals footprint, and if it's volatile by at most its binding. Any attraction in DFT's layers is left out, unless single atoms gather into islands. A gas with a calculated vapour pressure counts as volatile above 1e-4 Pa, a sharp switch that can itself start or stop the growth. Only this cycle's own layers lend their curves, so another cycle on this face may crowd the same fragment differently. A molecule that may lie on top of the layer takes almost no room, so one that evaporates slowly can pile up past a layer. A metal complex's saddle is raised as its reactants are, and any other by the mean of its two sides. There are no hydrogen bonds between unlike species, so NH3 and H2O are hindered too much. In 5678 of our rev-vdW-DF2 calculations of a fragment or a saddle in a layer of another, made after this rule was chosen, the mean rise was 0.52 eV, and 0.80 eV by this rule, whose mean error was 0.50 eV (77% of the rises' mean size). 40% of those layers were of O, CO, Cl or F, and 75% on pure metals. A full layer can jam, since a step's products need their whole size in it, which can give a false lack of growth. Growth can be very sensitive to those sizes: making one residue 7% smaller cut one cycle's a hundredfold, and giving fragments that differ only in H their own sizes, in place of one, moved some onsets by over 200 K, in several functionals alike. The model also assumes that H crowds only H, that bare metal atoms crowd only each other, that a co-reactant's own O, N, halogen, Si, B, Al or Zn species crowd only each other (but for O beside a halide or oxide precursor), and that all the rest crowd each other. In DFT's layers those groups do crowd each other. The assumption stands in for a real layer's defects and for reactions on top of it, so the groups' amounts can add up to more than a real face holds. One further run has a single group. Where a layer was calculated in two cells, and its lone fragment binds more strongly in the wider one than in the narrower, that gain is left out, as is any smaller repulsion."}, "checks_against_measurements": ["This model missed our pass mark against published processes (70% of each outcome right, and temperatures within 50 K, better than guessing their median and 75% in order). So did an earlier version, whose cases guided its changes. It ran at its own doses, on flat faces, and is fitted to no case, but wasn't built blind to any. Growth counted, self-limited or not, at any temperature that the paper tried, unless one foreign solid stayed favoured. The figures are rev-vdW-DF2's. Its new cases are too few for a pass. Of 6 processes that grew the metal, it grew it in 3, but all of those are just old cases with one more dose. In 6 that grew an oxide or a nitride, it grew no metal, but nothing else either. For 7 precursors, its temperatures of decomposition were a mean 219 K from the published ones (42% of the absolute temperature; +162 K with its sign), or 120 K (23%; +40 K) if their carbon can become graphite, against 85 K for guessing their median. Many of the published ones are only upper bounds, and one is disputed. On the old cases, which are no test of the changes, it grew the metal in 19 of the 24 that did (RPBE in 4, and rev-vdW-DF2 in 2 if every adsorbate crowds every other), and wrongly in 3 of the 11 that didn't. It was off by 78 K (16%; +58 K) in 18 lowest reported temperatures of growth, against 47 K for guessing, and by 267 K (50%; +255 K) in 8 of decomposition, or 126 K (24%; +37 K) with graphite, against 86 K. Temperatures outside 50 to 650 °C count as those ends, and without graphite 9 of the 15 precursors didn't decompose below 650 °C. Most of the processes that grew the metal burn the ligands of Ru, Rh or Ir, and none confirms the model's growth from a chloride, or of a silicide or an aluminide.", "Against the tabulated enthalpies of 26 whole reactions of 12 precursors (halides, carbonyls and RuO₄), for each molecule of precursor, the mean absolute error was 1.57 eV (47% of the mean size) in rev-vdW-DF2, 1.59 (47%) in r²SCAN+rVV10, 1.94 (57%) in optB88-vdW and 1.76 (52%) in RPBE. Every one was too far uphill in every method, so the methods' spread doesn't show this error. VASP repeated three of them in all but RPBE, and was a further 0.05 to 0.36 eV uphill (2% to 13% of the error). In rev-vdW-DF2, 93 differences between them of over 0.3 eV (5.1 on average) were 15% off, and 95% had the right sign. So rev-vdW-DF2 missed our pass mark (0.5 eV and 15%). For 3 that burn two precursors' ligands, the mean absolute error was 5.53 eV (8.9% of the mean size) in rev-vdW-DF2, 4.46 (7.1%) in r²SCAN+rVV10, 5.67 (9.1%) in optB88-vdW and 4.88 (7.8%) in RPBE. So rev-vdW-DF2 missed our pass mark (the same).", "Against 15 barriers of small molecules on Ru, Rh, Ir and NiAl, derived from measurements (three are those of functionals that match molecular beams, one of them RPBE), the mean absolute error was 0.41 eV (46% of the mean size) in rev-vdW-DF2, 0.50 (55%) in r²SCAN+rVV10, 0.35 (39%) in optB88-vdW and 0.16 (18%) in RPBE. On average rev-vdW-DF2 put the 7 from the gas 0.56 eV (77%) too low, the 5 splittings on the surface 0.29 eV (31%) too low and the 3 recombinations 0.28 eV (22%) too high. In rev-vdW-DF2, 29 differences between them of over 0.2 eV (0.87 on average) were 58% off, and 86% had the right sign. So rev-vdW-DF2 missed our pass mark (0.2 eV and 25%, with differences under 50% off and 85% right in sign). RPBE met it. Trends between faces are barely tested. No measured case had a halogen, a precursor or a large ligand, or was on Mo or a silicide.", "Against 9 binding energies of H, O and small molecules on Ru, Rh and Ir, derived from measurements, the mean absolute error was 0.33 eV (29% of the mean size) in rev-vdW-DF2, 0.49 (43%) in r²SCAN+rVV10, 0.33 (29%) in optB88-vdW and 0.29 (25%) in RPBE. In rev-vdW-DF2, all of them were too strong. RPBE's error is mostly that of NH₃ and two alkanes, which it binds too weakly or not at all. In rev-vdW-DF2, 7 differences between them of over 0.2 eV (0.61 on average) were 25% off, and 100% had the right sign. So rev-vdW-DF2 missed our pass mark (0.2 eV and 25%, with differences under 50% off and 85% right in sign). Trends between faces are barely tested. No measured case had a halogen, a precursor or a large ligand, or was on Mo or a compound."], "this_network": {"fragments": 96, "steps": {"with a saddle": 115, "with no saddle on their lowest proposed path": 2, "with an estimated top": 5}, "layers": 11}, "how_steps_are_given": "Each functional's list is the reaction energy and the barrier (electronic, in eV), and log10 of the rate constant per second at 200, 300 and 400 °C. All are for the bare face, and count from reactants that lie apart, so crowding changes them. A rate is the constant times each reactant's coverage, and a landing's is for one site at its dose's pressure. The bonds and the prefactor are rev-vdW-DF2's, and the prefactor goes with the electronic barrier at 300 °C. The lists of fastest steps rank only scissions, chosen transfers and desorption, and not additions or most other reverse steps, which may be faster.", "cycle": {"simulation": "rev-vdW-DF2's at 400 °C", "outcome": "the cycles deposit an excess of the co-reactant's metal, with solid C favoured; the co-reactant by itself, from the clean face, goes on depositing its own metal", "route": "A closed route for one unit of film, which doesn't run at any useful rate. It's pieced together from the commonest steps in any of that simulation's cycles, with a preference for taking up a co-reactant and for ordinary by-products. It builds more of a large ligand than it takes up, by running that ligand's breakdown backwards. That is unlikely to be real, as the listed steps can make few other large molecules.", "net": {"reaction": "Ir(EtCp)(cod)(g) + AlH(CH3)2(g) → IrAl(s) + 17/7 cyclo[C(CCH2)CHCHCHCH](g) + 47/7 H2(g)", "electronic energy, and free energy at 200, 300 and 400 °C with each gas at 1 bar, in eV": {"rev-vdW-DF2": [5.69, -0.23, -1.18, -2.15], "r²SCAN+rVV10": [6.44, 0.53, -0.43, -1.4], "optB88-vdW": [5.62, -0.3, -1.26, -2.23], "RPBE": [4.99, -0.93, -1.89, -2.86]}, "agreement": "The functionals agree on the sign at 300 °C, where they differ by up to 1.46 eV, or 123% of its mean size.", "by_other_methods": {"about": "Enthalpy at 298 K, partly from measurement. The gases and the solid's free atoms are in each method, in Gaussians, with rev-vdW-DF2's vibrations. The atoms condense by their elements' measured enthalpies of sublimation (CRC Handbook, 2000), and a compound forms from its elements in rev-vdW-DF2. It has no spin–orbit coupling, whose lowering of a heavy atom would put deposition further downhill. No rate or simulation uses it. Against the tabulated enthalpies of 12 reductions of gaseous halides and oxides by H₂, the mean absolute error was 0.46 eV (20% of the mean size) in ωB97M-V, 0.55 (23%) in ωB97M(2) and 0.35 (15%) in CCSD(T). So ωB97M-V missed our pass mark (0.5 eV and 15%). On the 26 reactions by which the slabs' methods were checked, the mean absolute error was 0.72 eV (21% of the mean size) in ωB97M-V, 0.85 (25%) in ωB97M(2) and 0.32 (9.4%) in CCSD(T). On the 3 that burn ligands, the mean absolute error was 1.68 eV (2.7% of the mean size) in ωB97M-V, 1.68 (2.7%) in ωB97M(2) and 0.32 (2.1%) in CCSD(T) (on the 1 that gave a value). No scored case had Rh or Ir.", "enthalpy_at_25_°C_eV": {"CCSD(T)": 5.76, "ωB97M-V": 5.83, "ωB97M(2)": 6.7}}}, "doses": [{"dose": "Ir(EtCp)(cod)", "sum": "Ir(EtCp)(cod)(g) + Al* + 4/7 CCCHCCC* → IrAl(s) + cyclo[CCCHCHCCCHCH]* + cyclo[C(CC)CCHCHCH]* + 4/7 CCCHCHCC* + 47/7 H2(g)", "steps": [{"step": "Ir(EtCp)(cod)(g) → Ir(EtCp)(cod)*", "rev-vdW-DF2": [-0.97, 0.0, 3.6, 3.6, 3.5], "r²SCAN+rVV10": [-1.15, 0.0, 3.6, 3.6, 3.5], "optB88-vdW": [-1.14, 0.0, 3.6, 3.6, 3.5], "RPBE": [0.47, 0.47, -6.7, -5.7, -4.9]}, {"step": "Ir(EtCp)(cod)* → Ir(cyclo[CH2CH2CHCHCH2CHCHCH])(EtCp)* + H*", "rev-vdW-DF2": [-1.5, 0.48, 8.6, 9.3, 9.9], "r²SCAN+rVV10": [-1.84, 0.39, 9.5, 10.1, 10.6], "optB88-vdW": [-1.13, 0.6, 7.4, 8.4, 9.1], "RPBE": [0.05, 0.61, 7.3, 8.3, 9.0], "bonds_at_the_saddle": "C–H 1.64 Å", "log10_prefactor": 13.6}, {"step": "Ir(cyclo[CH2CH2CHCHCH2CHCHCH])(EtCp)* → Ir(EtCp)* + cyclo[CH2CH2CHCHCH2CHCHCH]*", "rev-vdW-DF2": [-0.29, 0.83, 3.6, 5.3, 6.5], "r²SCAN+rVV10": [-0.41, 0.85, 3.4, 5.1, 6.3], "optB88-vdW": [-0.37, 0.75, 4.5, 6.0, 7.1], "RPBE": [-0.82, 0.41, 8.0, 8.9, 9.6], "bonds_at_the_saddle": "Ir–C 2.55 Å", "log10_prefactor": 12.6}, {"step": "cyclo[CH2CH2CHCHCH2CHCHCH]* → cyclo[CCH2CH2CHCHCHCH2CH]* + H*", "rev-vdW-DF2": [-0.26, 0.43, 10.0, 10.5, 10.9], "r²SCAN+rVV10": [-0.32, 0.38, 10.5, 10.9, 11.2], "optB88-vdW": [-0.14, 0.59, 8.4, 9.2, 9.7], "RPBE": [-0.17, 0.54, 8.9, 9.6, 10.1], "bonds_at_the_saddle": "C–H 1.52 Å", "log10_prefactor": 14.3}, {"step": "cyclo[CCH2CH2CHCHCHCH2CH]* → cyclo[CCCH2CH2CHCHCHCH2]* + H*", "rev-vdW-DF2": [-0.64, 0.03, 13.0, 13.1, 13.1], "r²SCAN+rVV10": [-0.65, 0.01, 13.0, 13.1, 13.1], "optB88-vdW": [-0.65, 0.05, 13.0, 13.1, 13.1], "RPBE": [-0.62, 0.04, 13.0, 13.1, 13.1], "bonds_at_the_saddle": "C–H 1.42 Å", "log10_prefactor": 13.3}, {"step": "cyclo[CCCH2CH2CHCHCHCH2]* → cyclo[CCCH2CHCHCHCHCH2]* + H*", "rev-vdW-DF2": [-0.54, 0.82, 6.0, 7.3, 8.2], "r²SCAN+rVV10": [-0.68, 0.82, 6.0, 7.3, 8.2], "optB88-vdW": [-0.45, 0.78, 6.4, 7.6, 8.5], "RPBE": [-0.44, 0.81, 6.1, 7.4, 8.3], "bonds_at_the_saddle": "C–H 1.52 Å", "log10_prefactor": 14.5}, {"step": "Ir(EtCp)* → Ir(cyclo[C(CHCH3)CHCHCHCH])* + H*", "rev-vdW-DF2": [-0.14, 0.61, 7.7, 8.5, 9.1], "r²SCAN+rVV10": [-0.3, 0.63, 7.5, 8.3, 9.0], "optB88-vdW": [0.12, 0.65, 7.3, 8.2, 8.8], "RPBE": [0.34, 0.8, 5.6, 6.8, 7.7], "bonds_at_the_saddle": "C–H 1.67 Å", "log10_prefactor": 13.9}, {"step": "cyclo[CCCH2CHCHCHCHCH2]* → cyclo[CCCH2CHCHCHCHCH]* + H*", "rev-vdW-DF2": [0.22, 1.67, -2.7, 0.1, 2.2], "r²SCAN+rVV10": [0.28, 1.73, -3.4, -0.4, 1.7], "optB88-vdW": [0.18, 1.68, -2.9, 0.0, 2.1], "RPBE": [0.2, 1.72, -3.2, -0.3, 1.8], "bonds_at_the_saddle": "C–H 1.53 Å", "log10_prefactor": 14.8}, {"step": "Ir(cyclo[C(CHCH3)CHCHCHCH])* → Ir* + cyclo[C(CHCH3)CHCHCHCH]*", "rev-vdW-DF2": [0.77, 1.45, -1.6, 1.0, 2.9], "r²SCAN+rVV10": [0.91, 1.61, -3.3, -0.4, 1.7], "optB88-vdW": [0.64, 1.29, 0.1, 2.4, 4.1], "RPBE": [0.82, 1.75, -4.7, -1.5, 0.7], "bonds_at_the_saddle": "Ir–C 3.49 Å", "log10_prefactor": 13.8}, {"step": "cyclo[CCCH2CHCHCHCHCH]* → cyclo[CCCH2CHCHCCHCH]* + H*", "rev-vdW-DF2": [0.26, 1.39, 0.4, 2.7, 4.3], "r²SCAN+rVV10": [0.18, 1.37, 0.6, 2.8, 4.4], "optB88-vdW": [0.34, 1.51, -0.9, 1.6, 3.4], "RPBE": [0.29, 1.46, -0.4, 2.0, 3.8], "bonds_at_the_saddle": "C–H 1.70 Å", "log10_prefactor": 14.9}, {"step": "cyclo[CCCH2CHCHCCHCH]* → cyclo[CCCH2CHCCCHCH]* + H*", "rev-vdW-DF2": [-0.27, 1.09, 3.1, 5.0, 6.3], "r²SCAN+rVV10": [-0.42, 1.11, 2.8, 4.7, 6.1], "optB88-vdW": [-0.2, 1.12, 2.8, 4.7, 6.1], "RPBE": [-0.13, 1.12, 2.8, 4.7, 6.0], "bonds_at_the_saddle": "C–H 1.59 Å", "log10_prefactor": 14.5}, {"step": "cyclo[CCCH2CHCCCHCH]* → cyclo[CCCHCHCCCHCH]* + H*", "rev-vdW-DF2": [-0.07, 1.14, 2.5, 4.4, 5.7], "r²SCAN+rVV10": [-0.15, 1.09, 3.1, 4.9, 6.1], "optB88-vdW": [0.02, 1.25, 1.3, 3.4, 4.9], "RPBE": [-0.04, 1.18, 2.0, 4.0, 5.4], "bonds_at_the_saddle": "C–H 1.50 Å", "log10_prefactor": 14.4}, {"step": "cyclo[C(CHCH3)CHCHCHCH]* → cyclo[C(CHCH2)CHCHCHCH]* + H*", "rev-vdW-DF2": [-0.41, 0.58, 7.1, 7.9, 8.6], "r²SCAN+rVV10": [-0.53, 0.47, 8.2, 8.9, 9.4], "optB88-vdW": [-0.31, 0.71, 5.7, 6.8, 7.6], "RPBE": [-0.15, 0.81, 4.6, 5.9, 6.8], "bonds_at_the_saddle": "C–H 1.47 Å", "log10_prefactor": 13.0}, {"step": "cyclo[C(CHCH2)CHCHCHCH]* → cyclo[C(CCH2)CHCHCHCH]* + H*", "rev-vdW-DF2": [0.42, 1.03, 3.7, 5.4, 6.5], "r²SCAN+rVV10": [0.39, 1.03, 3.7, 5.4, 6.6], "optB88-vdW": [0.51, 1.15, 2.4, 4.3, 5.7], "RPBE": [0.5, 1.13, 2.6, 4.5, 5.8], "bonds_at_the_saddle": "C–H 1.63 Å", "log10_prefactor": 14.4}, {"step": "cyclo[C(CCH2)CHCHCHCH]* → cyclo[C(CCH)CHCHCHCH]* + H*", "rev-vdW-DF2": [-0.01, 0.7, 6.8, 7.9, 8.7], "r²SCAN+rVV10": [-0.05, 0.69, 6.9, 7.9, 8.7], "optB88-vdW": [-0.07, 0.73, 6.5, 7.6, 8.4], "RPBE": [-0.13, 0.79, 5.9, 7.1, 8.0], "bonds_at_the_saddle": "C–H 1.54 Å", "log10_prefactor": 14.1}, {"step": "cyclo[C(CCH)CHCHCHCH]* → cyclo[C(CCH)CCHCHCH]* + H*", "rev-vdW-DF2": [-0.1, 0.55, 8.5, 9.3, 9.9], "r²SCAN+rVV10": [-0.16, 0.51, 8.9, 9.7, 10.2], "optB88-vdW": [-0.07, 0.62, 7.8, 8.7, 9.4], "RPBE": [-0.16, 0.5, 9.1, 9.8, 10.3], "bonds_at_the_saddle": "C–H 1.53 Å", "log10_prefactor": 14.1}, {"step": "cyclo[C(CCH)CCHCHCH]* → cyclo[C(CC)CCHCHCH]* + H*", "rev-vdW-DF2": [0.35, 1.35, 0.2, 2.5, 4.2], "r²SCAN+rVV10": [0.3, 1.37, 0.1, 2.4, 4.1], "optB88-vdW": [0.39, 1.43, -0.6, 1.9, 3.6], "RPBE": [0.51, 1.53, -1.6, 1.0, 2.9], "bonds_at_the_saddle": "C–H 1.43 Å", "log10_prefactor": 14.4}, {"step": "CCCHCCC* + H* → CCCHCHCC*", "times": "4/7", "rev-vdW-DF2": [-0.93, 1.13, 0.7, 2.8, 4.2], "r²SCAN+rVV10": [-1.01, 1.15, 0.5, 2.6, 4.1], "optB88-vdW": [-0.92, 1.16, 0.4, 2.5, 4.0], "RPBE": [-0.93, 1.27, -0.8, 1.5, 3.1], "bonds_at_the_saddle": "C–H 1.51 Å", "log10_prefactor": 12.7}, {"step": "2 H* → H2*, with no saddle by assumption", "times": "47/7", "note": "Many starts of H2* fell apart as they relaxed on the learned potential PET-MAD, so the simulation lets it split and rejoin with no saddle, beside any path that has one. DFT didn't test that.", "reaction_energy_eV": {"rev-vdW-DF2": 1.2, "r²SCAN+rVV10": 1.43, "optB88-vdW": 1.09, "RPBE": 1.04}}, {"step": "H2* → H2(g)", "times": "47/7", "rev-vdW-DF2": [0.04, 0.04, 11.7, 11.6, 11.5], "r²SCAN+rVV10": [0.04, 0.04, 11.7, 11.6, 11.5], "optB88-vdW": [0.06, 0.06, 11.5, 11.5, 11.4], "RPBE": [-0.01, 0.0, 12.2, 12.0, 11.9], "log10_prefactor": 11.9}, {"step": "Ir* → Ir(s)", "reaction_energy_eV": {"rev-vdW-DF2": -1.71, "r²SCAN+rVV10": -1.82, "optB88-vdW": -1.55, "RPBE": -1.53}}, {"step": "Ir(s) + Al* → IrAl(s)", "reaction_energy_eV": {"rev-vdW-DF2": -0.97, "r²SCAN+rVV10": -1.13, "optB88-vdW": -0.99, "RPBE": -1.17}}]}, {"dose": "AlH(CH3)2", "sum": "AlH(CH3)2(g) + cyclo[CCCHCHCCCHCH]* + cyclo[C(CC)CCHCHCH]* + 4/7 CCCHCHCC* → Al* + 17/7 cyclo[C(CCH2)CHCHCHCH](g) + 4/7 CCCHCCC*", "steps": [{"step": "cyclo[CCCHCHCCCHCH]* → CHCHCCCHCHCC*", "rev-vdW-DF2": [0.17, 1.91, -6.1, -2.6, -0.1], "r²SCAN+rVV10": [0.12, 2.1, -8.2, -4.3, -1.6], "optB88-vdW": [0.05, 1.81, -5.1, -1.8, 0.6], "RPBE": [-0.01, 1.79, -4.9, -1.6, 0.7], "bonds_at_the_saddle": "C–C 1.98 Å", "log10_prefactor": 14.2}, {"step": "CHCHCCCHCHCC* → CCCHCHCC* + C2H2*", "rev-vdW-DF2": [0.04, 1.46, -1.7, 0.9, 2.8], "r²SCAN+rVV10": [-0.19, 1.46, -1.8, 0.9, 2.7], "optB88-vdW": [0.12, 1.53, -2.5, 0.3, 2.2], "RPBE": [0.05, 1.46, -1.7, 0.9, 2.7], "bonds_at_the_saddle": "C–C 2.12 Å", "log10_prefactor": 13.7}, {"step": "AlH(CH3)2(g) → AlH(CH3)2*", "rev-vdW-DF2": [-2.85, 0.0, 3.7, 4.8, 4.9], "r²SCAN+rVV10": [-3.22, 0.0, 2.7, 4.1, 4.8], "optB88-vdW": [-2.78, 0.0, 3.6, 4.7, 4.9], "RPBE": [-2.13, 0.0, 4.6, 5.0, 4.9]}, {"step": "CCCHCHCC* → CCCHCCC* + H*", "times": "11/7", "rev-vdW-DF2": [0.93, 2.06, -6.4, -2.8, -0.3], "r²SCAN+rVV10": [1.01, 2.16, -7.5, -3.7, -1.0], "optB88-vdW": [0.92, 2.07, -6.5, -2.9, -0.3], "RPBE": [0.93, 2.2, -7.9, -4.1, -1.3], "bonds_at_the_saddle": "C–H 1.51 Å", "log10_prefactor": 15.3}, {"step": "CCCHCCC* → CCHCC* + C2*", "rev-vdW-DF2": [0.08, 1.44, -2.1, 0.5, 2.3], "r²SCAN+rVV10": [-0.07, 1.42, -1.9, 0.7, 2.5], "optB88-vdW": [0.15, 1.49, -2.6, 0.1, 2.0], "RPBE": [0.25, 1.6, -3.8, -0.9, 1.1], "bonds_at_the_saddle": "C–C 2.06 Å", "log10_prefactor": 13.2}, {"step": "AlH(CH3)2* → Al(CH3)2* + H*, with no saddle by assumption", "note": "Many starts of AlH(CH3)2* fell apart as they relaxed on the learned potential PET-MAD, so the simulation lets it split and rejoin with no saddle, beside any path that has one. DFT didn't test that.", "reaction_energy_eV": {"rev-vdW-DF2": -0.04, "r²SCAN+rVV10": -0.11, "optB88-vdW": 0.06, "RPBE": 0.06}}, {"step": "Al(CH3)2* → Al(CH3)* + CH3*", "rev-vdW-DF2": [-0.39, 0.22, 11.0, 11.3, 11.6], "r²SCAN+rVV10": [-0.37, 0.15, 11.7, 11.9, 12.1], "optB88-vdW": [-0.41, 0.28, 10.4, 10.8, 11.1], "RPBE": [-0.46, 0.29, 10.2, 10.7, 11.0], "bonds_at_the_saddle": "Al–C 3.54 Å", "log10_prefactor": 13.2}, {"step": "CCHCC* → CHC* + C2*", "rev-vdW-DF2": [-0.16, 1.13, 0.9, 3.0, 4.4], "r²SCAN+rVV10": [-0.38, 1.1, 1.3, 3.3, 4.6], "optB88-vdW": [-0.18, 1.13, 1.0, 3.0, 4.5], "RPBE": [-0.03, 1.24, -0.2, 2.0, 3.6], "bonds_at_the_saddle": "C–C 2.02 Å", "log10_prefactor": 12.9}, {"step": "Al(CH3)* → Al* + CH3*", "rev-vdW-DF2": [0.83, 1.61, -4.8, -1.8, 0.3], "r²SCAN+rVV10": [0.93, 1.88, -7.7, -4.2, -1.7], "optB88-vdW": [0.87, 1.64, -5.1, -2.0, 0.1], "RPBE": [1.12, 1.93, -8.1, -4.6, -2.1], "bonds_at_the_saddle": "Al–C 2.67 Å", "log10_prefactor": 12.4}, {"step": "CHC* → C2* + H*", "times": "6/7", "rev-vdW-DF2": [0.0, 1.06, 3.1, 4.9, 6.2], "r²SCAN+rVV10": [-0.06, 1.07, 3.0, 4.8, 6.1], "optB88-vdW": [0.0, 1.09, 2.7, 4.6, 5.9], "RPBE": [0.08, 1.14, 2.3, 4.2, 5.6], "bonds_at_the_saddle": "C–H 1.48 Å", "log10_prefactor": 14.2}, {"step": "CH3* → CH2* + H*", "times": "2", "rev-vdW-DF2": [-0.05, 0.48, 8.1, 8.8, 9.3], "r²SCAN+rVV10": [-0.17, 0.39, 9.1, 9.6, 10.0], "optB88-vdW": [0.07, 0.62, 6.6, 7.6, 8.2], "RPBE": [0.08, 0.59, 7.0, 7.8, 8.5], "bonds_at_the_saddle": "C–H 1.55 Å", "log10_prefactor": 13.0}, {"step": "CH2* → CH* + H*", "times": "2", "rev-vdW-DF2": [-0.15, 0.59, 7.9, 8.8, 9.5], "r²SCAN+rVV10": [-0.21, 0.63, 7.5, 8.5, 9.2], "optB88-vdW": [-0.09, 0.59, 7.9, 8.8, 9.5], "RPBE": [-0.16, 0.7, 6.7, 7.9, 8.7], "bonds_at_the_saddle": "C–H 1.48 Å", "log10_prefactor": 14.0}, {"step": "CH* → C* + H*", "times": "10/7", "rev-vdW-DF2": [0.35, 1.32, -0.3, 2.0, 3.7], "r²SCAN+rVV10": [0.32, 1.48, -1.9, 0.6, 2.5], "optB88-vdW": [0.33, 1.23, 0.7, 2.8, 4.3], "RPBE": [0.6, 1.56, -2.7, 0.0, 1.9], "bonds_at_the_saddle": "C–H 1.58 Å", "log10_prefactor": 13.7}, {"step": "CHC* + H* → C2H2*", "times": "1/7", "rev-vdW-DF2": [-0.52, 1.15, 1.0, 3.1, 4.6], "r²SCAN+rVV10": [-0.47, 1.25, 0.0, 2.3, 3.9], "optB88-vdW": [-0.55, 1.19, 0.6, 2.8, 4.4], "RPBE": [-0.57, 1.12, 1.3, 3.4, 4.9], "bonds_at_the_saddle": "C–H 1.43 Å", "log10_prefactor": 13.3}, {"step": "2 CH* → C2H2*", "times": "2/7", "rev-vdW-DF2": [-1.17, 0.81, 3.3, 4.8, 5.9], "r²SCAN+rVV10": [-1.2, 0.86, 2.7, 4.4, 5.5], "optB88-vdW": [-1.25, 0.73, 4.1, 5.5, 6.5], "RPBE": [-1.05, 0.98, 1.5, 3.4, 4.7], "bonds_at_the_saddle": "C–C 2.18 Å", "log10_prefactor": 12.0}, {"step": "C2H2* + C2* → CHCHCC*", "times": "10/7", "rev-vdW-DF2": [0.18, 1.54, -3.0, -0.2, 1.8], "r²SCAN+rVV10": [0.38, 1.78, -5.6, -2.3, 0.0], "optB88-vdW": [0.17, 1.56, -3.2, -0.4, 1.7], "RPBE": [0.06, 1.48, -2.4, 0.3, 2.2], "bonds_at_the_saddle": "C–C 1.97 Å", "log10_prefactor": 13.3}, {"step": "CHCHCC* + C* → CCHCHCC*", "times": "10/7", "rev-vdW-DF2": [-0.93, 0.93, 3.1, 4.8, 6.0], "r²SCAN+rVV10": [-0.74, 1.08, 1.5, 3.5, 4.9], "optB88-vdW": [-0.98, 0.87, 3.8, 5.4, 6.5], "RPBE": [-1.12, 0.68, 5.7, 7.0, 7.9], "bonds_at_the_saddle": "C–C 2.19 Å", "log10_prefactor": 13.0}, {"step": "CCHCHCC* + H* → CCHCHCHC*", "times": "10/7", "rev-vdW-DF2": [-0.66, 1.27, -1.0, 1.3, 2.9], "r²SCAN+rVV10": [-0.67, 1.29, -1.2, 1.2, 2.8], "optB88-vdW": [-0.66, 1.31, -1.5, 0.9, 2.6], "RPBE": [-0.85, 1.28, -1.1, 1.2, 2.9], "bonds_at_the_saddle": "C–H 1.36 Å", "log10_prefactor": 12.5}, {"step": "CCHCHCHC* → cyclo[CCCHCHCH]*", "times": "10/7", "rev-vdW-DF2": [0.34, 1.15, 1.1, 3.2, 4.7], "r²SCAN+rVV10": [0.4, 1.26, 0.0, 2.3, 3.9], "optB88-vdW": [0.27, 1.08, 2.0, 3.9, 5.3], "RPBE": [0.35, 1.22, 0.4, 2.6, 4.2], "bonds_at_the_saddle": "C–C 2.25 Å", "log10_prefactor": 13.4}, {"step": "cyclo[CCCHCHCH]* + C2* → cyclo[C(CC)CCHCHCH]*", "times": "10/7", "rev-vdW-DF2": [-0.31, 1.35, -1.5, 1.0, 2.8], "r²SCAN+rVV10": [-0.23, 1.52, -3.2, -0.4, 1.5], "optB88-vdW": [-0.22, 1.39, -1.9, 0.7, 2.5], "RPBE": [-0.25, 1.41, -2.1, 0.5, 2.3], "bonds_at_the_saddle": "C–C 1.95 Å", "log10_prefactor": 12.9}, {"step": "cyclo[C(CC)CCHCHCH]* + H* → cyclo[C(CCH)CCHCHCH]*", "times": "17/7", "rev-vdW-DF2": [-0.35, 1.01, 2.1, 4.0, 5.2], "r²SCAN+rVV10": [-0.3, 1.06, 1.5, 3.5, 4.8], "optB88-vdW": [-0.39, 1.04, 1.7, 3.6, 5.0], "RPBE": [-0.51, 1.02, 2.0, 3.9, 5.2], "bonds_at_the_saddle": "C–H 1.43 Å", "log10_prefactor": 12.8}, {"step": "cyclo[C(CCH)CCHCHCH]* + H* → cyclo[C(CCH)CHCHCHCH]*", "times": "17/7", "rev-vdW-DF2": [0.1, 0.65, 5.7, 6.9, 7.8], "r²SCAN+rVV10": [0.16, 0.67, 5.6, 6.8, 7.6], "optB88-vdW": [0.07, 0.69, 5.4, 6.6, 7.5], "RPBE": [0.16, 0.66, 5.6, 6.9, 7.7], "bonds_at_the_saddle": "C–H 1.53 Å", "log10_prefactor": 12.6}, {"step": "cyclo[C(CCH)CHCHCHCH]* + H* → cyclo[C(CCH2)CHCHCHCH]*", "times": "17/7", "rev-vdW-DF2": [0.01, 0.71, 4.1, 5.3, 6.2], "r²SCAN+rVV10": [0.05, 0.75, 3.6, 5.0, 5.9], "optB88-vdW": [0.07, 0.8, 3.1, 4.5, 5.5], "RPBE": [0.13, 0.92, 1.8, 3.5, 4.6], "bonds_at_the_saddle": "C–H 1.54 Å", "log10_prefactor": 11.6}, {"step": "cyclo[C(CCH2)CHCHCHCH]* → cyclo[C(CCH2)CHCHCHCH](g)", "times": "17/7", "rev-vdW-DF2": [3.07, 3.07, -12.2, -6.6, -2.7], "r²SCAN+rVV10": [3.54, 3.54, -17.2, -10.7, -6.2], "optB88-vdW": [2.74, 2.74, -8.6, -3.6, -0.2], "RPBE": [1.29, 1.29, 6.8, 9.1, 10.7], "log10_prefactor": 20.4}]}]}, "competing_reactions": {"fastest_steps_of_each_reactant_and_ligand": {"Ir(EtCp)(cod)*": [{"step": "Ir(EtCp)(cod)* → Ir(EtCp)(cod)(g)", "rev-vdW-DF2": [0.97, 0.97, 7.9, 9.6, 10.8], "r²SCAN+rVV10": [1.15, 1.15, 6.0, 8.0, 9.4], "optB88-vdW": [1.14, 1.14, 6.1, 8.2, 9.6], "RPBE": [-0.47, 0.0, 13.0, 13.1, 13.1], "log10_prefactor": 18.2}, {"step": "Ir(EtCp)(cod)* → Ir(cyclo[CH2CH2CHCHCH2CHCHCH])(EtCp)* + H*", "values": "as above"}, {"step": "Ir(EtCp)(cod)* → Ir(cyclo[C(CHCH3)CHCHCHCH])(cod)* + H*", "rev-vdW-DF2": [-1.44, 0.72, 5.7, 6.9, 7.8], "r²SCAN+rVV10": [-1.74, 0.6, 7.0, 8.0, 8.7], "optB88-vdW": [-1.17, 0.92, 3.5, 5.1, 6.2], "RPBE": [-0.08, 0.92, 3.6, 5.2, 6.3], "bonds_at_the_saddle": "C–H 1.51 Å", "log10_prefactor": 13.2}], "AlH(CH3)2*": [{"step": "AlH(CH3)2* → Al(CH3)2* + H*, with no saddle by assumption", "values": "as above"}, {"step": "AlH(CH3)2* → Al(CH3)2* + H*", "rev-vdW-DF2": [-0.04, 0.31, 10.5, 11.0, 11.4], "r²SCAN+rVV10": [-0.11, 0.34, 10.2, 10.7, 11.1], "optB88-vdW": [0.06, 0.33, 10.3, 10.8, 11.2], "RPBE": [0.06, 0.31, 10.4, 11.0, 11.3], "bonds_at_the_saddle": "Al–H 3.62 Å", "log10_prefactor": 13.7}, {"step": "AlH(CH3)2* → AlH(CH3)* + CH3*", "rev-vdW-DF2": [-0.35, 0.36, 8.0, 8.6, 9.1], "r²SCAN+rVV10": [-0.43, 0.28, 8.9, 9.4, 9.7], "optB88-vdW": [-0.26, 0.42, 7.4, 8.1, 8.7], "RPBE": [-0.32, 0.5, 6.5, 7.4, 8.1], "bonds_at_the_saddle": "Al–C 2.71 Å", "log10_prefactor": 11.8}, {"step": "AlH(CH3)2* → AlH(CH3)2(g)", "rev-vdW-DF2": [2.85, 2.85, -12.7, -7.6, -4.0], "r²SCAN+rVV10": [3.22, 3.22, -16.6, -10.8, -6.8], "optB88-vdW": [2.78, 2.78, -11.9, -6.9, -3.4], "RPBE": [2.13, 2.13, -5.0, -1.2, 1.4], "log10_prefactor": 17.5}], "(EtCp)*": [{"step": "(EtCp)* → cyclo[C(CHCH3)CHCHCHCH]* + H*", "rev-vdW-DF2": [-0.41, 0.23, 11.5, 11.7, 11.9], "r²SCAN+rVV10": [-0.58, 0.16, 12.3, 12.4, 12.4], "optB88-vdW": [-0.3, 0.32, 10.6, 11.0, 11.2], "RPBE": [-0.27, 0.4, 9.8, 10.3, 10.6], "bonds_at_the_saddle": "C–H 1.45 Å", "log10_prefactor": 13.8}], "cod*": [{"step": "cod* → cyclo[CH2CH2CHCHCH2CHCHCH]* + H*", "rev-vdW-DF2": [-0.01, 0.8, 6.2, 7.4, 8.2], "r²SCAN+rVV10": [-0.1, 0.83, 6.0, 7.2, 8.1], "optB88-vdW": [0.05, 0.88, 5.4, 6.7, 7.7], "RPBE": [0.18, 0.93, 4.9, 6.3, 7.3], "bonds_at_the_saddle": "C–H 1.64 Å", "log10_prefactor": 14.4}, {"step": "cod* → cod(g)", "rev-vdW-DF2": [1.85, 1.85, -0.2, 3.1, 5.5], "r²SCAN+rVV10": [2.23, 2.23, -4.2, -0.2, 2.6], "optB88-vdW": [1.66, 1.66, 1.8, 4.8, 6.9], "RPBE": [0.12, 0.12, 13.0, 13.1, 13.1], "log10_prefactor": 19.4}], "CH3*": [{"step": "CH3* → CH2* + H*", "values": "as above"}, {"step": "CH3* → CH3(g)", "rev-vdW-DF2": [2.04, 2.04, -4.9, -1.3, 1.1], "r²SCAN+rVV10": [1.93, 1.93, -3.6, -0.3, 2.0], "optB88-vdW": [1.99, 1.99, -4.3, -0.9, 1.5], "RPBE": [1.58, 1.58, 0.1, 2.8, 4.6], "log10_prefactor": 16.6}]}, "the_precursor_alone": {"about": "One dose and purge of the precursor on the clean face at 400 °C, in rev-vdW-DF2's simulation.", "gases_given_off_less_taken_up_per_nm2": {"H2(g)": 7.4, "Ir(EtCp)(cod)(g)": -0.91}, "left_on_each_nm2": {"C2*": 1.3, "CCCHCHCC*": 0.59, "CCHCHCC*": 0.4, "CCHCHCCC*": 0.3, "cyclo[C(CC)CCHCHCH]*": 0.26, "CCHCHCHC*": 0.24}, "one_of_its_routes": "Ir(EtCp)(cod)(g) → Ir(s) + cyclo[C(CC)CCHCHCH]* + CCCHCHCC* + 8 H2(g) + C2*", "steps": [{"step": "Ir(EtCp)(cod)(g) → Ir(EtCp)(cod)*", "values": "as above"}, {"step": "Ir(EtCp)(cod)* → Ir(cyclo[CH2CH2CHCHCH2CHCHCH])(EtCp)* + H*", "values": "as above"}, {"step": "Ir(cyclo[CH2CH2CHCHCH2CHCHCH])(EtCp)* → Ir(EtCp)* + cyclo[CH2CH2CHCHCH2CHCHCH]*", "values": "as above"}, {"step": "cyclo[CH2CH2CHCHCH2CHCHCH]* → cyclo[CCH2CH2CHCHCHCH2CH]* + H*", "values": "as above"}, {"step": "cyclo[CCH2CH2CHCHCHCH2CH]* → cyclo[CCCH2CH2CHCHCHCH2]* + H*", "values": "as above"}, {"step": "cyclo[CCCH2CH2CHCHCHCH2]* → cyclo[CCCH2CHCHCHCHCH2]* + H*", "values": "as above"}, {"step": "Ir(EtCp)* → Ir(cyclo[C(CHCH3)CHCHCHCH])* + H*", "values": "as above"}, {"step": "cyclo[CCCH2CHCHCHCHCH2]* → cyclo[CCCH2CHCHCHCHCH]* + H*", "values": "as above"}, {"step": "Ir(cyclo[C(CHCH3)CHCHCHCH])* → Ir* + cyclo[C(CHCH3)CHCHCHCH]*", "values": "as above"}, {"step": "cyclo[CCCH2CHCHCHCHCH]* → cyclo[CCCH2CHCHCCHCH]* + H*", "values": "as above"}, {"step": "cyclo[CCCH2CHCHCCHCH]* → cyclo[CCCH2CHCCCHCH]* + H*", "values": "as above"}, {"step": "cyclo[CCCH2CHCCCHCH]* → cyclo[CCCHCHCCCHCH]* + H*", "values": "as above"}, {"step": "cyclo[C(CHCH3)CHCHCHCH]* → cyclo[C(CHCH2)CHCHCHCH]* + H*", "values": "as above"}, {"step": "cyclo[C(CHCH2)CHCHCHCH]* → cyclo[C(CCH2)CHCHCHCH]* + H*", "values": "as above"}, {"step": "cyclo[CCCHCHCCCHCH]* → CHCHCCCHCHCC*", "values": "as above"}, {"step": "cyclo[C(CCH2)CHCHCHCH]* → cyclo[C(CCH)CHCHCHCH]* + H*", "values": "as above"}, {"step": "cyclo[C(CCH)CHCHCHCH]* → cyclo[C(CCH)CCHCHCH]* + H*", "values": "as above"}, {"step": "CHCHCCCHCHCC* → CCCHCHCC* + C2H2*", "values": "as above"}, {"step": "cyclo[C(CCH)CCHCHCH]* → cyclo[C(CC)CCHCHCH]* + H*", "values": "as above"}, {"step": "C2H2* → CHC* + H*", "rev-vdW-DF2": [0.52, 1.67, -2.4, 0.5, 2.6], "r²SCAN+rVV10": [0.47, 1.72, -2.9, 0.1, 2.2], "optB88-vdW": [0.55, 1.74, -3.1, -0.1, 2.0], "RPBE": [0.57, 1.69, -2.6, 0.3, 2.4], "bonds_at_the_saddle": "C–H 1.43 Å", "log10_prefactor": 15.2}, {"step": "CHC* → C2* + H*", "values": "as above"}, {"step": "2 H* → H2*, with no saddle by assumption", "times": "8", "values": "as above"}, {"step": "H2* → H2(g)", "times": "8", "values": "as above"}, {"step": "Ir* → Ir(s)", "values": "as above"}]}, "by_thermodynamics": {"about": "Each reactant's most favourable overall reaction by itself or with the film, whatever its rate, among the calculated solids and this network's gases, by rev-vdW-DF2's free energy at 300 °C.", "Ir(EtCp)(cod)": {"reaction": "Ir(EtCp)(cod)(g) → Ir(s) + 39/4 C(s) + 21/4 CH4(g)", "electronic energy, and free energy at 200, 300 and 400 °C with each gas at 1 bar, in eV": {"rev-vdW-DF2": [-5.79, -8.85, -9.42, -9.96], "r²SCAN+rVV10": [-5.97, -9.03, -9.59, -10.14], "optB88-vdW": [-5.98, -9.04, -9.61, -10.15], "RPBE": [-5.19, -8.25, -8.82, -9.37]}, "agreement": "The functionals agree on the sign at 300 °C, where they differ by up to 0.79 eV, or 8% of its mean size."}, "AlH(CH3)2": {"reaction": "1/2 IrAl(s) + AlH(CH3)2(g) → 1/2 IrAl3(s) + 1/4 C(s) + 7/4 CH4(g)", "electronic energy, and free energy at 200, 300 and 400 °C with each gas at 1 bar, in eV": {"rev-vdW-DF2": [-1.92, -1.93, -1.95, -1.97], "r²SCAN+rVV10": [-2.09, -2.1, -2.12, -2.14], "optB88-vdW": [-1.79, -1.79, -1.82, -1.84], "RPBE": [-1.88, -1.88, -1.91, -1.93]}, "agreement": "The functionals agree on the sign at 300 °C, where they differ by up to 0.30 eV, or 15% of its mean size."}}, "decomposition_in_the_gas": {"method": "Single points in Gaussian bases in our DFT code, on PBE0-D3(BJ) structures, for the single steps that a search with the learned potential OrbMol-v2 found likeliest. Saddles have transition-state theory's rates, and bonds that break without one a ceiling, from rejoining at every collision. The rates are for 10 Pa of the vapour in 100 Pa of N2, and are forward ones alone, so less is lost where the products rejoin. Surfaces, chains and routes of several steps aren't counted, and can be far faster. Against 5 measured rates of silanes' and aluminium alkyls' eliminations at high pressure, the rates were off by a mean factor of 18.1 in ωB97M-V, 19.8 in PBE0-D3(BJ) and 86.0 in r²SCAN-D4. As free-energy barriers, in ωB97M-V, 8 differences between them of over 0.2 eV (0.68 on average) were 29% off, and 100% had the right sign. So ωB97M-V missed our pass mark (tenfold, with differences under 50% off and 85% right in sign). No transition metal's rate was checked, nor the slowing at low pressure. These rates aren't in the simulation.", "Ir(EtCp)(cod)": {"fastest_at_400_°C": "Ir(EtCp)(cod) → Ir(cyclo[C(CH2)CHCHCHCH])(cod) + CH3", "doubts": ["A cyclic diene can pass its hydrogens to the metal and on to another ligand, or lose them as H2, in several steps, which the total lacks."], "log10 of a ceiling on the calculated channels' forward rate per second at 200, 300 and 400 °C": {"ωB97M-V": [-18.6, -12.0, -7.3], "PBE0-D3(BJ)": [-16.9, -10.6, -6.1], "r²SCAN-D4": [-13.4, -7.7, -3.7], "ωB97M(2)": [-18.9, -12.2, -7.5]}}, "AlH(CH3)2": {"fastest_at_400_°C": "AlH(CH3)2 → AlH(CH3) + CH3", "log10 of a ceiling on the calculated channels' forward rate per second at 200, 300 and 400 °C": {"ωB97M-V": [-20.9, -14.0, -9.5], "PBE0-D3(BJ)": [-19.9, -12.5, -7.8], "r²SCAN-D4": [-18.8, -11.5, -6.9], "ωB97M(2)": [-21.1, -13.9, -9.3], "CCSD(T)": [-20.2, -13.2, -8.7]}, "notes_on_the_results": {"doubts": ["The splitting of Al2H2(CH3)4 or Al3H3(CH3)6 isn't counted as decomposition. In ωB97M-V, under 0.1% of the formula units in 10 Pa are single AlH(CH3)2 at 100 °C, and 99.9% at 400 °C. The total lacks their reactions with each other, and the oligomers' own channels."]}}}}, "simulated_growth": {"about": "Simulated every 25 °C. Growth is the metal's atoms a nm² in the last cycle, and counts from 0.15. It's unlimited, as in chemical vapour deposition, if it's over 30 or if a dose of the precursor by itself still deposits over a quarter as much after 200 to 1,900 s of it, on the shared steps, which lack any traps or routes that this cycle's add. That deposit may then still be changing, by tenfold or more. What one reactant deposits otherwise is named at about that share, and etching is a net loss of the metal. Such rates assume an endless supply of gas. Self-limited growth needn't be saturated, since the cycle may clear the residues that stop a reactant by itself. A window is where growth is self-limited, the metal's share of the deposit is within 9 at.% of the film's, the precursor doesn't go on depositing with its residues, and no foreign solid is named. One is named only if it's favoured at the end of every dose (in unlimited growth, of the precursor's), among the elements and the incomplete set of compounds, nearly all binary, that were calculated. The face also has to hold over one atom a nm² of each of its foreign elements, even if only in whole ligands, so a solid may be favoured within a window too. Of several, the one that gains most for each of its atoms is named, though another may be more stable. Where the cycles swing, and no solid passes that test in all of them, one that passes it in over half of them is named. All four functionals put every checked deposition from a halide, a carbonyl or RuO4 too far uphill, by about half of its enthalpy's mean size, so a lack of growth, or etching, may be false even where they agree.", "doubt": "The precursor's carbon has no sink in the model's main runs, so any that stays shuts the face, and limits the growth by assumption. A lack of deposition by the precursor alone, or a window's upper end, is therefore no sign that it's stable. In the other limit, if its carbon can also become graphite with no barrier, which may be too easy, the precursor alone first goes on depositing at 400 °C in rev-vdW-DF2. Only bare C atoms and chains become graphite, so any other fragments can jam the face, and delay that by over 100 K.", "rev-vdW-DF2": {"outcomes": {"50 to 250 °C": "no growth of IrAl, with solid C favoured", "275 °C": "no growth of IrAl, with solid C favoured; the co-reactant by itself, from the clean face, goes on depositing its own metal", "300 to 525 °C": "the cycles deposit an excess of the co-reactant's metal, with solid C favoured; the co-reactant by itself, from the clean face, goes on depositing its own metal", "550 to 650 °C": "the cycles deposit an excess of the co-reactant's metal, with solid C favoured"}, "°C": [100, 150, 200, 250, 300, 350, 400], "Ir in a cycle": [0, 0, 0, 0, 0, 0, 0], "Al in a cycle": [0, 0, 0, 0.12, 2.2, 17, 140], "Ir from the precursor alone, with no sink for its carbon": [0, 0, 0, 0, 0, 0, 0], "Ir from the precursor alone, if its residues can form solids, and its carbon graphite, with no barrier": [0, 0, 0, 0, 0.0091, 0.014, 0.23], "atoms from AlH(CH3)2 alone, in one dose after a long exposure of the clean face": [0, 0, 0, 0.085, 1.8, 17, 52], "still_changing_in_the_last_cycle": "250, 425 to 525 and 575 °C", "where_the_layer_swings_from_cycle_to_cycle_so_that_the_last_ones'_mean_is_given": "600 to 650 °C", "C left in broken ligands by its first dose": [19, 18, 16, 14, 13, 13, 14], "at_275_°C_where_the_cycles_give_no_growth": {"left_on_each_nm2": {"Al*": 16, "Al(CH3)*": 7.7, "CHCHCC*": 1.7, "CCHCHCHC*": 0.8}}}, "r²SCAN+rVV10": {"outcomes": {"50 °C": "no growth of IrAl, with solid C favoured", "75 to 100 °C": "no growth of IrAl", "125 to 325 °C": "no growth of IrAl, with solid C favoured", "350 to 375 °C": "no growth of IrAl, with solid C favoured; the co-reactant by itself, from the clean face, goes on depositing its own metal", "400 to 650 °C": "the cycles deposit an excess of the co-reactant's metal, with solid C favoured; the co-reactant by itself, from the clean face, goes on depositing its own metal"}, "°C": [100, 150, 200, 250, 300, 350, 400], "Ir in a cycle": [0, 0, 0.0054, 0, 0, 0, 0], "Al in a cycle": [0, 0, 0, 0, 0, 0.0058, 2.8], "Ir from the precursor alone, with no sink for its carbon": [0, 0, 0, 0.0074, 0, 0, 0], "Ir from the precursor alone, if its residues can form solids, and its carbon graphite, with no barrier": [0, 0, 0, 0.008, 0, 0, 0], "atoms from AlH(CH3)2 alone, in one dose after a long exposure of the clean face": [0, 0, 0, 0, 0, 0.17, 2.2], "still_changing_in_the_last_cycle": "300 to 350 °C", "C left in broken ligands by its first dose": [19, 19, 19, 19, 18, 16, 17], "at_375_°C_where_the_cycles_give_no_growth": {"left_on_each_nm2": {"Al*": 16, "Al(CH3)*": 8.2, "CCCHCHCC*": 1.9, "CCHCHCHC*": 0.81}, "most_limiting_step": "Ir(cyclo[CH2CH2CHCHCH2CHCHCH])* → Ir* + cyclo[CH2CH2CHCHCH2CHCHCH]*, in the dose and purge of AlH(CH3)2. Its barrier on the bare face is 2.70 eV. Made ten times faster both ways, it raises the growth a few cycles later from 1.1e-07 to 1.1e-06, the most of 47 tried that pile up no residue. Over the last 20 of 200 more cycles the mean growth is 1e-06 with that haste, and 1.1e-07 without. It makes a bare adatom, which real growth may not need."}}, "optB88-vdW": {"outcomes": {"50 to 250 °C": "no growth of IrAl, with solid C favoured", "275 °C": "no growth of IrAl, with solid C favoured; the co-reactant by itself, from the clean face, goes on depositing its own metal", "300 to 450 °C": "the cycles deposit an excess of the co-reactant's metal, with solid C favoured; the co-reactant by itself, from the clean face, goes on depositing its own metal", "475 °C": "the cycles deposit an excess of the co-reactant's metal, with solid C favoured", "500 to 600 °C": "no growth of IrAl, with solid C favoured", "625 to 650 °C": "the cycles deposit an excess of the co-reactant's metal, with solid C favoured"}, "°C": [100, 150, 200, 250, 300, 350, 400], "Ir in a cycle": [0, 0, 0, 0, 0, 0, 0], "Al in a cycle": [0, 0, 0, 0.068, 1.4, 10, 82], "Ir from the precursor alone, with no sink for its carbon": [0, 0, 0, 0, 0, 0, 0], "Ir from the precursor alone, if its residues can form solids, and its carbon graphite, with no barrier": [0, 0, 0, 0, 0.0061, 0.029, 0.48], "atoms from AlH(CH3)2 alone, in one dose after a long exposure of the clean face": [0, 0, 0, 0, 1.1, 10, 17], "still_changing_in_the_last_cycle": "225 to 275, 400 to 475 and 600 °C", "where_the_layer_swings_from_cycle_to_cycle_so_that_the_last_ones'_mean_is_given": "625 to 650 °C", "C left in broken ligands by its first dose": [12, 16, 18, 17, 17, 16, 15], "at_275_°C_where_the_cycles_give_no_growth": {"left_on_each_nm2": {"Al*": 16, "Al(CH3)*": 7.8, "CCHCHCHC*": 1.7, "CHCHCCCHCHCC*": 0.69}}}, "RPBE": {"outcomes": {"50 to 350 °C": "no growth of IrAl, with solid C favoured", "375 °C": "no growth of IrAl, with solid C favoured; the co-reactant by itself, from the clean face, goes on depositing its own metal", "400 to 475 °C": "the cycles deposit an excess of the co-reactant's metal, with solid C favoured; the co-reactant by itself, from the clean face, goes on depositing its own metal", "500 to 650 °C": "no growth of IrAl, with solid C favoured"}, "°C": [100, 150, 200, 250, 300, 350, 400], "Ir in a cycle": [0, 0, 0, 0, 0, 0, 0], "Al in a cycle": [0, 0, 0, 0, 0, 0.089, 1.2], "Ir from the precursor alone, with no sink for its carbon": [0, 0, 0, 0, 0, 0, 0], "Ir from the precursor alone, if its residues can form solids, and its carbon graphite, with no barrier": [0, 0, 0, 0, 0, 0, 0], "atoms from AlH(CH3)2 alone, in one dose after a long exposure of the clean face": [0, 0, 0, 0, 0, 0.061, 0.84], "still_changing_in_the_last_cycle": "375 and 650 °C", "C left in broken ligands by its first dose": [0, 0, 0, 0, 0, 0, 0], "at_375_°C_where_the_cycles_give_no_growth": {"left_on_each_nm2": {"Al*": 16, "Al(CH3)*": 6.9, "CCCHCHCC*": 2.6, "CCCHCCC*": 0.6}}}, "rev-vdW-DF2, if every adsorbate crowds every other": {"50 to 250 °C": "no growth of IrAl", "275 °C": "no growth of IrAl; the co-reactant by itself, from the clean face, goes on depositing its own metal", "300 to 350 °C": "the cycles deposit an excess of the co-reactant's metal; the co-reactant by itself, from the clean face, goes on depositing its own metal", "375 to 650 °C": "the cycles deposit an excess of the co-reactant's metal, with solid C favoured; the co-reactant by itself, from the clean face, goes on depositing its own metal"}}, "one_simulated_cycle": {"about": "Cycle 100 of rev-vdW-DF2's simulation at 400 °C, on each nm². Only the largest amounts are given.", "doses": [{"dose": "Ir(EtCp)(cod)", "gases_given_off_less_taken_up": {"CH3(g)": 0.065, "H2(g)": 0.0086}, "left_after_its_purge": {"Al*": 16, "Al(CH3)*": 7.1, "CCCHCHCC*": 3.1, "CCHCHCCC*": 0.35, "CCCHCCC*": 0.077}, "change_in_solids": {"Al(s)": 0.066}}, {"dose": "AlH(CH3)2", "gases_given_off_less_taken_up": {"CH3(g)": 280, "AlH(CH3)2(g)": -140, "H2(g)": 71, "CH4(g)": 0.25, "C2H2(g)": 0.062}, "left_after_its_purge": {"Al*": 16, "Al(CH3)*": 7.2, "CCCHCHCC*": 3.1, "CCHCHCCC*": 0.35, "CCCHCCC*": 0.06}, "change_in_solids": {"Al(s)": 140}}]}, "simulated_window_up_to_400_°C": {"rev-vdW-DF2": "none", "r²SCAN+rVV10": "none", "optB88-vdW": "none", "RPBE": "none", "agreement": "No functional has one.", "rev-vdW-DF2, if every adsorbate crowds every other": "none"}}